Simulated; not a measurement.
{"material": "amorphous SiO₂/largely crystalline HfO₂ with an oxide layer of 50% Al and 50% Tc", "family": "dipole layers between amorphous silica and largely crystalline hafnia", "design": {"dopant": "Tc", "codopant": "Al", "share": 50}, "added_cations_1e14_per_cm2": {"Al": 3.63, "Tc": 3.63}, "method": "Learned potentials made this structure. NEP89 quenched the two films, and PET-MAD relaxed them, and then, with every mass set to 25 u, melted the middle of the stack at 5000 K, held it at 3200 K for 4.5 ps, cooled it to 1400 K in 9 ps and then to 100 K, and relaxed it. r²SCAN at 500 eV (PAW, Γ point, dipole correction) then relaxed it for up to 12 steps, towards 0.12 eV/Å. Atoms tagged 0 stayed where the potentials put them, and those tagged 2 moved as one body. The undoped stacks' and crystalline oxides' values were calculated beforehand in the DFT code, with the same PAW files. A threshold shift is the vacuum step of a blank, which is the same stack with a layer of HfO₂, less this stack's. In trials with Tc alone, no chain of bonds joined the silica to the hafnia in 8 of 11 cells. The shift of such a cell is that of two separate faces with the oxide between them, and not of a bonded gate stack.", "check_against_measurements": "This method missed its check: for six elements, differences between mean shifts were 0.32 V off, where 0.25 was allowed and predicting no change gives 0.44. That supports a large change's direction, and not its size. The other quantities are unchecked. Measured with Al alone, in other stacks: +40 mV for each 10¹⁴/cm² (Suarez-Segovia et al., IEEE Electron Device Letters), and +0.12 V for 0.56 nm of its oxide (Zheng et al., IEEE Transactions on Electron Devices, 2022). No measured shift was compared for Tc.", "limits": "There is no silicon channel, gate metal or fixed charge, and the layer was put at the interface by hand. The potentials have no explicit long-range electrostatics. PET-MAD's energies favour large dipoles more than r²SCAN's do, so it probably exaggerates differences between layers. The slab's free faces can set its gap. The melt's height is fixed by an assumed volume for each oxide, which the added thickness mostly repeats.", "note": "This is one small glass. Its step scatters from glass to glass by 0.6 to 1.2 V, depending on the layer, so only the mean of many is a prediction. A state's shares are as the DFT code divides it among the atoms, and another division would give other shares.", "zero_of_the_shifts": "The blank only adds HfO₂ to HfO₂, which should shift nothing, yet its vacuum step lies 0.26 ± 0.05 V from that of the stack with no layer, for an unknown cause. So the zero of these shifts is unsure by about that much, and those from the blank were mostly more negative than the measured ones.", "r2SCAN": {"vacuum_step_hafnia_less_silica_eV": -3.172, "slab_gap_eV": 1.318, "highest_filled_state_shares": {"Si": 0.03, "O": 0.97, "Hf": 0.0, "Tc": 0.0, "Al": 0.0}, "lowest_empty_state_shares": {"Si": 0.0, "O": 0.5, "Hf": 0.01, "Tc": 0.48, "Al": 0.0}, "threshold_shift_V": 1.645, "largest_force_left_eV_per_angstrom": 0.094, "dopants": {"Al": {"effective_coordination_number": 4.17, "oxygen_bond_angstrom": 1.788, "share_of_its_oxygens_on_Si": 0.33, "share_of_its_oxygens_on_Hf": 0.47}, "Tc": {"effective_coordination_number": 3.86, "oxygen_bond_angstrom": 1.72, "share_of_its_oxygens_on_Si": 0.06, "share_of_its_oxygens_on_Hf": 0.44}}, "Si_O_Si_bridges": 45, "oxygens_on_one_Si": 6, "O_O_bonds": 0}, "structure_from_the_learned_potentials": {"cell_angstrom": [10.5, 10.5, 31.0], "elements": "Si Si O O Si O Si O Si Si O O O O O O Si O O Si O O Si O O O O O Si O O O O Si O O Si Si O O Si O Si Si O O Si Si O O O O O O Si O O O O O O O Si O O Si O Si Si O O Si O O O Hf Hf O Hf Hf O Hf Hf O O O O O O Hf O O O O O O O O O Hf Hf O O O Hf Hf O O O Hf O O O O Hf O Hf O O Hf Hf O Hf Hf Hf Hf O O O O O Hf O Hf O O O O O Hf O O O Hf Tc O Tc O O O O O O O O Al O O O Al Al Tc O O O O Tc O O O O Al", "tags": "1010111100011110001000011011000000011001111000111010100111000110000100011122122211121221221112212221211211121222212111221211212111222211212111221111111111111111111111111111", "positions_angstrom": [[10.167, 8.846, 14.014], [3.743, 7.962, 6.504], [0.569, 9.576, 12.889], [6.683, 7.696, 8.399], [8.905, 6.42, 12.53], [1.134, 7.706, 9.864], [5.493, 9.809, 12.534], [2.71, 5.619, 9.541], [7.82, 4.75, 7.557], [2.595, 2.684, 7.834], [5.491, 1.182, 6.671], [8.104, 5.757, 18.076], [4.917, 5.608, 12.871], [4.157, 0.142, 12.975], [4.177, 1.468, 10.757], [7.615, 5.301, 9.076], [2.109, 6.927, 8.814], [10.08, 1.79, 8.67], [6.028, 6.769, 10.765], [6.416, 6.373, 9.284], [4.412, 10.348, 8.633], [3.906, 3.559, 8.153], [4.159, 0.345, 7.096], [6.67, 10.444, 13.368], [5.175, 8.237, 12.804], [9.396, 4.462, 7.394], [4.532, 2.9, 12.932], [2.205, 1.823, 12.536], [6.806, 7.455, 6.788], [1.114, 6.364, 7.682], [6.284, 1.548, 9.167], [2.072, 2.208, 9.27], [2.573, 7.153, 5.652], [4.028, 4.717, 9.274], [5.128, 5.672, 8.621], [0.449, 3.092, 11.056], [10.0, 7.903, 9.979], [6.64, 1.864, 7.602], [7.368, 5.939, 6.532], [5.774, 9.975, 10.912], [1.336, 3.199, 12.456], [9.004, 9.789, 14.519], [10.266, 10.338, 11.673], [9.496, 8.738, 6.86], [3.752, 9.564, 6.204], [1.523, 3.654, 7.16], [3.775, 1.562, 12.33], [0.639, 1.933, 9.917], [4.505, 4.208, 10.711], [0.493, 5.216, 5.464], [7.384, 6.882, 12.885], [6.892, 3.44, 7.325], [8.966, 4.902, 13.024], [9.544, 8.254, 8.421], [1.056, 6.641, 6.09], [9.366, 6.692, 10.942], [9.515, 9.184, 10.82], [9.206, 0.884, 12.247], [3.296, 7.754, 8.069], [2.926, 1.389, 6.943], [8.011, 1.134, 7.204], [0.78, 0.497, 10.622], [4.093, 4.333, 12.279], [10.473, 7.84, 5.907], [5.292, 7.533, 6.172], [9.605, 1.288, 7.176], [10.063, 10.273, 6.794], [5.183, 0.569, 9.878], [0.107, 3.94, 6.456], [7.954, 8.522, 6.317], [10.096, 2.412, 6.068], [5.864, 6.848, 12.365], [0.568, 4.525, 19.706], [0.671, 9.429, 21.846], [2.008, 4.132, 23.719], [8.727, 0.631, 25.1], [7.193, 2.388, 19.796], [4.726, 7.636, 23.525], [3.481, 0.633, 25.11], [6.142, 2.382, 24.0], [8.59, 7.742, 19.861], [2.009, 9.37, 20.26], [1.642, 2.388, 19.895], [9.978, 4.135, 23.514], [0.602, 2.376, 21.706], [9.977, 0.634, 23.518], [4.777, 2.386, 25.476], [5.973, 9.386, 21.791], [4.726, 0.636, 23.522], [0.894, 5.883, 24.0], [8.684, 5.878, 21.517], [8.666, 9.441, 21.664], [6.008, 4.203, 19.902], [9.976, 7.634, 23.515], [2.007, 7.635, 23.72], [8.509, 0.583, 19.604], [10.025, 2.385, 25.474], [7.585, 9.384, 25.524], [7.584, 5.879, 25.529], [7.336, 9.372, 20.116], [6.142, 9.383, 24.002], [8.496, 2.331, 21.52], [6.073, 7.552, 19.864], [2.334, 2.383, 25.536], [9.914, 7.622, 21.38], [9.694, 0.658, 21.372], [1.137, 7.486, 20.184], [2.335, 9.384, 25.535], [6.654, 9.284, 18.02], [3.479, 7.633, 25.112], [7.256, 0.633, 23.709], [4.727, 4.14, 23.525], [2.006, 0.633, 23.722], [2.867, 3.728, 20.747], [0.894, 2.382, 24.004], [5.502, 2.403, 21.807], [7.389, 5.936, 19.896], [3.382, 9.261, 21.726], [10.026, 9.379, 25.475], [8.73, 7.629, 25.101], [9.77, 4.137, 21.407], [7.583, 2.38, 25.523], [4.656, 0.536, 21.392], [4.687, 7.656, 21.384], [0.893, 9.382, 24.003], [9.552, 4.456, 17.955], [7.257, 4.133, 23.71], [1.058, 4.364, 16.771], [3.005, 0.9, 20.31], [0.625, 0.396, 19.77], [7.253, 7.631, 23.716], [3.479, 4.133, 25.111], [10.025, 5.88, 25.472], [8.73, 4.13, 25.099], [0.7, 5.75, 21.91], [7.432, 2.722, 17.825], [4.776, 5.884, 25.486], [10.383, 2.381, 18.562], [2.333, 5.884, 25.531], [4.658, 4.308, 21.391], [8.961, 0.974, 16.7], [5.888, 5.946, 21.9], [4.778, 9.385, 25.481], [6.139, 5.88, 24.008], [2.673, 4.392, 17.372], [2.386, 6.701, 16.176], [10.189, 0.549, 17.862], [1.131, 0.576, 17.011], [3.424, 6.143, 21.137], [5.031, 7.116, 17.248], [5.998, 0.654, 19.913], [8.572, 4.037, 19.764], [2.457, 4.421, 12.416], [9.874, 9.392, 18.083], [9.108, 3.901, 16.013], [9.321, 3.667, 14.174], [3.854, 4.454, 16.202], [1.881, 8.694, 17.972], [2.806, 2.837, 18.155], [8.211, 0.6, 13.641], [1.823, 5.724, 20.427], [5.027, 8.646, 17.93], [8.142, 2.22, 14.47], [0.019, 6.605, 17.468], [0.622, 8.634, 15.399], [3.964, 8.743, 19.426], [1.167, 7.68, 16.792], [2.806, 5.591, 18.642], [9.834, 7.344, 13.527], [4.247, 9.639, 16.838], [0.431, 3.247, 13.766], [8.083, 2.462, 16.234]]}, "structure_after_r2SCAN": {"cell_angstrom": [10.5, 10.5, 31.0], "elements": "Si Si O O Si O Si O Si Si O O O O O O Si O O Si O O Si O O O O O Si O O O O Si O O Si Si O O Si O Si Si O O Si Si O O O O O O Si O O O O O O O Si O O Si O Si Si O O Si O O O Hf Hf O Hf Hf O Hf Hf O O O O O O Hf O O O O O O O O O Hf Hf O O O Hf Hf O O O Hf O O O O Hf O Hf O O Hf Hf O Hf Hf Hf Hf O O O O O Hf O Hf O O O O O Hf O O O Hf Tc O Tc O O O O O O O O Al O O O Al Al Tc O O O O Tc O O O O Al", "tags": "1010111100011110001000011011000000011001111000111010100111000110000100011122122211121221221112212221211211121222212111221211212111222211212111221111111111111111111111111111", "positions_angstrom": [[10.334, 8.792, 13.907], [3.743, 7.962, 6.504], [0.695, 9.5, 12.75], [6.683, 7.696, 8.399], [8.973, 6.378, 12.49], [1.142, 7.714, 9.866], [5.625, 9.787, 12.531], [2.713, 5.619, 9.554], [7.82, 4.75, 7.557], [2.595, 2.684, 7.834], [5.491, 1.182, 6.671], [9.059, 5.859, 17.684], [4.966, 5.593, 12.867], [4.334, 0.16, 13.023], [4.223, 1.438, 10.759], [7.615, 5.301, 9.076], [2.109, 6.927, 8.814], [10.08, 1.79, 8.67], [6.062, 6.778, 10.773], [6.416, 6.373, 9.284], [4.412, 10.348, 8.633], [3.906, 3.559, 8.153], [4.159, 0.345, 7.096], [6.856, 10.342, 13.352], [5.28, 8.225, 12.831], [9.396, 4.462, 7.394], [4.62, 2.889, 12.928], [2.307, 1.754, 12.516], [6.806, 7.455, 6.788], [1.114, 6.364, 7.682], [6.284, 1.548, 9.167], [2.072, 2.208, 9.27], [2.573, 7.153, 5.652], [4.028, 4.717, 9.274], [5.128, 5.672, 8.621], [0.49, 3.026, 11.072], [10.008, 7.885, 9.952], [6.64, 1.864, 7.602], [7.368, 5.939, 6.532], [5.842, 9.969, 10.909], [1.446, 3.129, 12.412], [9.239, 9.764, 14.51], [10.338, 10.287, 11.59], [9.496, 8.738, 6.86], [3.752, 9.564, 6.204], [1.523, 3.654, 7.16], [3.884, 1.537, 12.331], [0.65, 1.902, 9.893], [4.558, 4.194, 10.691], [0.493, 5.216, 5.464], [7.45, 6.794, 12.889], [6.892, 3.44, 7.325], [9.093, 4.858, 12.97], [9.544, 8.254, 8.421], [1.056, 6.641, 6.09], [9.39, 6.667, 10.911], [9.499, 9.153, 10.811], [9.345, 0.858, 12.228], [3.296, 7.754, 8.069], [2.926, 1.389, 6.943], [8.011, 1.134, 7.204], [0.829, 0.437, 10.527], [4.169, 4.311, 12.253], [10.473, 7.84, 5.907], [5.292, 7.533, 6.172], [9.605, 1.288, 7.176], [10.063, 10.273, 6.794], [5.214, 0.544, 9.865], [0.107, 3.94, 6.456], [7.954, 8.522, 6.317], [10.096, 2.412, 6.068], [5.928, 6.823, 12.367], [1.451, 4.547, 19.297], [1.589, 9.46, 21.392], [2.924, 4.161, 23.282], [9.644, 0.66, 24.664], [7.919, 2.402, 19.516], [5.643, 7.666, 23.089], [4.397, 0.662, 24.674], [7.058, 2.412, 23.564], [9.506, 7.775, 19.471], [2.899, 9.389, 19.774], [2.545, 2.413, 19.432], [10.895, 4.164, 23.078], [1.53, 2.396, 21.26], [10.894, 0.663, 23.082], [5.693, 2.416, 25.04], [6.877, 9.381, 21.399], [5.643, 0.666, 23.086], [1.811, 5.912, 23.564], [9.595, 5.857, 21.05], [9.578, 9.481, 21.252], [6.881, 4.317, 19.523], [10.892, 7.664, 23.079], [2.924, 7.664, 23.284], [9.37, 0.671, 19.25], [10.942, 2.415, 25.038], [8.502, 9.413, 25.088], [8.501, 5.908, 25.093], [8.249, 9.403, 19.704], [7.058, 9.412, 23.566], [9.417, 2.388, 21.188], [6.994, 7.584, 19.452], [3.251, 2.413, 25.099], [10.84, 7.636, 20.944], [10.6, 0.697, 20.948], [2.057, 7.498, 19.754], [3.252, 9.413, 25.098], [7.503, 9.282, 17.612], [4.396, 7.662, 24.676], [8.173, 0.662, 23.272], [5.643, 4.17, 23.088], [2.923, 0.662, 23.286], [3.74, 3.807, 20.274], [1.811, 2.412, 23.567], [6.424, 2.436, 21.308], [8.286, 5.955, 19.458], [4.287, 9.285, 21.25], [10.943, 9.409, 25.038], [9.647, 7.659, 24.665], [10.64, 4.12, 20.954], [8.5, 2.41, 25.087], [5.514, 0.526, 20.978], [5.594, 7.685, 20.945], [1.81, 9.412, 23.567], [10.483, 4.544, 17.54], [8.174, 4.162, 23.274], [1.867, 4.433, 16.29], [3.894, 0.926, 19.86], [1.506, 0.427, 19.308], [8.17, 7.66, 23.28], [4.396, 4.162, 24.675], [10.942, 5.91, 25.035], [9.646, 4.16, 24.663], [1.612, 5.777, 21.481], [7.602, 2.467, 17.608], [5.693, 5.913, 25.05], [11.326, 2.436, 18.146], [3.25, 5.913, 25.095], [5.528, 4.379, 20.971], [9.623, 1.087, 16.487], [6.779, 5.992, 21.493], [5.695, 9.415, 25.044], [7.056, 5.91, 23.571], [3.495, 4.422, 16.881], [3.13, 6.947, 15.674], [10.976, 0.626, 17.46], [1.79, 0.644, 16.43], [4.33, 6.17, 20.697], [6.117, 6.901, 16.938], [6.861, 0.576, 19.56], [9.431, 3.958, 19.248], [2.537, 4.372, 12.388], [10.69, 9.457, 17.692], [9.542, 3.804, 15.917], [9.482, 3.596, 14.048], [4.638, 4.577, 15.689], [2.685, 8.872, 17.538], [3.682, 2.875, 17.661], [8.377, 0.543, 13.618], [2.735, 5.706, 20.001], [5.954, 8.477, 17.479], [8.321, 2.184, 14.418], [0.974, 6.624, 17.251], [0.989, 8.577, 15.151], [4.821, 8.628, 18.936], [1.91, 7.8, 16.436], [3.652, 5.616, 18.142], [9.911, 7.303, 13.487], [5.131, 9.299, 16.286], [0.592, 3.175, 13.749], [8.46, 2.405, 16.156]]}, "run_times": ["melt and quench of 2 cells with the learned potential PET-MAD, 64 runs (172 atoms): 3,551 to 6,414 s each on 4 vCPUs (AMD EPYC, Intel Xeon).", "r²SCAN relaxation, 128 runs (172 atoms): 168 to 1,793 s each on 16 vCPUs (AMD EPYC, Intel Xeon).", "HSE06 single point, 2 runs (172 atoms): 1,101 to 1,253 s each on 16 vCPUs (AMD EPYC, Intel Xeon)."]}